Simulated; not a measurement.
{"film": "amorphous In–Ga–Zn oxide (In:Ga:Zn = 1:1:4)", "defect": "an oxygen vacancy", "method": "Plane-wave PAW DFT in VASP 6.6.1, with the potentials In_d, Ga_d_GW, Zn, O and H, at 450 eV, in a periodic amorphous cell of about 72 metal atoms, made self-consistent at the one k-point (¼, ¼, ¼). Each run begins with a rough one in PBEsol, which in a charged cell gives a BRMIX warning, as it starts from neutral atoms. Every run is a single point at a structure that r²SCAN relaxed in our DFT code, in a cell that a learned potential had quenched. A defect's structure is a minimum from a search about one site. It needn't be the lowest there, nor its charge the stable one. The cell has one defect for about 100 O, and a uniform background cancels any charge. Its O are matched to the perfect film's by the least movement, which also names any vacant site, and a distance from the defect is from the nearest of that site and its H. r²SCAN and LAK are meta-GGAs, and HSE06 is a screened hybrid. A quadrupole coupling, as NMR sees it, is C_Q = eQV_zz/h, where V_zz is the largest principal value in size of the electric field gradient at the nucleus, with the atoms at rest and no spin. η is that tensor's asymmetry, from 0 to 1, and near 1 the sign of C_Q means little. Q is 2.85783 for ²H, −25.58 for ¹⁷O, 772 for ¹¹⁵In, 107 for ⁷¹Ga and 122 for ⁶⁷Zn, in mb (Pyykkö, Mol. Phys. 116, 1328, 2018), the last good to 8%. The cores are frozen, so their polarisation is left out. The atoms described are any H, any hydroxyl's O, the nearest metal to any H on metal and, where electrons are trapped, the nearby metal or pair of metals whose spheres gain most s electrons in r²SCAN. Beside an H, those must also match the metals that hold the electrons in our DFT code. If that leaves no O or no metal, the most changed one is added, which is that within 4 Å whose 1s level the defect moves most, up or down. In, Ga and Zn count as bonded to O within 2.65, 2.35 and 2.5 Å, and to H within 2.45, 2.2 and 2.25, and H to O within 1.3.", "film's_making": "The film is modelled by 6 cubic, periodic and stoichiometric cells of 156 atoms, with no surface and no hydrogen of their own. A learned potential cooled each from a melt, at 10 K/ps from 1,900 to 700 K, at no pressure. 2 more of this film's cells were dropped for beginning to crystallise. r²SCAN relaxed the cells to zero pressure, though a cube keeps a shear stress of about 1 GPa, and aged them: it put a vacancy (neutral, and +2) or a proton at each O, or a hydride beside each metal atom, relaxed, undid that and relaxed again, and kept any form that was over 0.04 eV lower with no O–O or metal–metal bond. A wider search can still find lower ones. A sputtered or ALD film isn't made so, and its structure may differ.", "known_errors": "Against PySCF's r²SCAN with all electrons in 11 small molecules, the gradients at In, Ga and Zn were on average 10 to 12% too small with the usual potentials, and 2 to 4% with semicore ones, which free the next s and p shells. With either they were about 4% too small at O, and 3% too large at H. In four cells of amorphous InGaZnO₄, semicore potentials raised In's by 10%, Ga's by 9% and Zn's by 4%. No value here is corrected for that. In five defects' cells with the usual potentials, a cutoff of 600 eV or four k-points moved an element's in r²SCAN by under 1% on average. No larger cell was tried, and no second code has repeated a film.", "lab_check": "Against seven measured couplings of Zn, Ga and O in crystalline oxides and hydroxides, r²SCAN's median miss was 20%, which misses our bar of 15%, LAK's 20% and HSE06's 18%. r²SCAN's were 20 to 26% too small at three Ga, 43% at the one Zn, and up to 17% too large at three O. With semicore potentials, which we tried afterwards, its median miss was 18%. We found none at In or H, or in a film.", "series": "Quadrupole couplings: oxygen vacancies in amorphous In–Ga–Zn oxide (In:Ga:Zn = 1:1:4)", "cell": {"name": "cell 4, site 130", "atoms_with_no_defect": "In12 Ga12 Zn48 O84", "side_Å": 12.52, "film's_density_g/cm³": 5.7}, "charge": "0", "metals_about_the_vacant_site_in_the_perfect_film": "InGaZn", "atoms_within_4_Å_of_the_defect_or_described_below,_by_their_numbers_in_this_cell,_xyz_in_Å": "the vacant site: 0.00 0.00 0.00; In 2: -0.06 -0.81 0.70; Zn 37: 1.03 1.37 -0.46; O 126: -0.06 -2.77 -0.23; O 134: -0.33 2.22 -1.77; O 116: 2.28 -1.26 1.20; O 120: -1.94 -1.30 1.69; Ga 23: -0.57 -2.14 -1.92; O 107: 1.58 2.11 1.34; O 84: 0.25 -0.85 -2.91; O 85: -2.26 -1.42 -1.55; Zn 53: 2.06 0.43 2.30; Zn 42: -0.17 2.75 1.87; O 86: -1.70 1.70 2.34; Zn 56: -0.54 0.89 -3.27; Zn 70: -3.26 -1.11 0.12; O 145: 0.51 -0.01 3.45; O 127: 2.56 1.83 -1.57; Zn 31: -3.02 1.92 1.09; In 10: -1.70 -0.09 3.48; Ga 13: -1.48 3.48 -1.08", "about_this_form": ["The perfect film here is a lower form of the cell, to which the search for this defect led."], "nuclei": [{"nucleus": "¹⁷O of atom 107", "is": "the most changed O within 4 Å", "neighbours_(and_how_many_O_each_metal_has)": "Zn at 1.93 Å (4 O), Zn at 1.95 Å (4 O), Zn at 1.99 Å (4 O), Zn at 2.03 Å (3 O)", "from_the_defect_Å": 2.96, "in_the_perfect_film": "Zn at 1.93 Å (4 O), Zn at 1.96 Å (4 O), Zn at 1.97 Å (4 O), Zn at 2.03 Å (4 O)", "moved_from_there_Å": 0.06, "in_the_perfect_film_in_r²SCAN": {"C_Q_MHz": 1.11, "η": 0.35}, "C_Q_MHz": {"r²SCAN": 1.43, "LAK": 1.35, "HSE06": 1.47}, "η": {"r²SCAN": 0.32, "LAK": 0.25, "HSE06": 0.34}}, {"nucleus": "¹¹⁵In of atom 2", "is": "a metal with a share of the trapped electrons", "neighbours": "O at 2.17, 2.17 and 2.43 Å; nearest metal Zn at 2.70 Å", "from_the_defect_Å": 1.08, "in_the_perfect_film": "O at 2.10, 2.12, 2.15, 2.17, 2.23 and 2.33 Å; nearest metal Ga at 2.90 Å", "moved_from_there_Å": 1.03, "s_electrons_gained_in_r²SCAN": 0.26, "in_the_perfect_film_in_r²SCAN": {"C_Q_MHz": -111, "η": 0.15}, "C_Q_MHz": {"r²SCAN": -367, "LAK": -378, "HSE06": -385}, "η": {"r²SCAN": 0.88, "LAK": 0.85, "HSE06": 0.87}}], "other_atoms_within_4_Å": {"columns": "the atom (and its neighbours), its distance from the defect in Å, C_Q in MHz in the perfect film in r²SCAN, the same here in r²SCAN, LAK and HSE06, and η here in r²SCAN", "rows": ["Zn 37 (3 O, was 4 O) 1.77 -30.0 21.5 21.9 22.0 0.51", "O 126 (InGaZn2) 2.78 1.50 -2.18 -2.07 -2.24 0.56", "O 134 (InGaZn2) 2.86 2.85 -3.09 -2.87 -3.25 0.71", "O 116 (InGaZn2) 2.87 3.25 3.41 3.25 3.51 0.62", "O 120 (In2Zn2) 2.88 -2.23 3.57 3.34 3.68 0.14", "Ga 23 (4 O) 2.93 18.9 23.5 23.6 24.3 0.37", "O 84 (InGaZn) 3.04 4.95 4.09 3.80 4.26 0.68", "O 85 (InGaZn) 3.09 3.98 4.34 4.10 4.53 0.55", "Zn 53 (4 O) 3.12 19.6 -12.8 -12.8 -13.3 0.73", "Zn 42 (4 O) 3.33 17.3 -14.2 -14.4 -14.9 0.60", "O 86 (InZn2) 3.36 4.23 4.00 3.77 4.14 0.18", "Zn 56 (4 O) 3.43 -11.0 -12.8 -13.0 -13.1 0.65", "Zn 70 (4 O) 3.45 18.8 26.2 26.7 26.3 0.29", "O 145 (In2Zn2, was In3Zn) 3.48 1.05 1.67 1.53 1.79 0.62", "O 127 (In2Zn) 3.51 5.28 5.62 5.15 5.92 0.44", "Zn 31 (3 O) 3.74 53.8 53.6 54.6 54.5 0.41", "In 10 (6 O) 3.87 112 138 138 143 0.85", "Ga 13 (4 O) 3.93 -14.8 -15.0 -15.0 -15.6 0.60"]}, "run_times": ["r²SCAN ground state, with core levels and field gradients, in VASP, 2 runs (155 to 156 atoms): 528 to 752 s each on 16 vCPUs (AMD EPYC, Intel Xeon).", "LAK ground state, with core levels and field gradients, in VASP (155 atoms): 741 s on 16 vCPUs (AMD EPYC).", "HSE06 ground state, with core levels and field gradients, in VASP (155 atoms): 2,086 s on 16 vCPUs (AMD EPYC)."]}